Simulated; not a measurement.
{"subject": "Diffusion of one C adatom on bare NiAl(110)", "series": ["Adatoms on bare NiAl(110), in which the adatom changes", "C adatoms on bare faces of compounds and semiconductors, in which the substrate changes"], "substrate": "The cell has Al₃₂Ni₃₂ and one adatom, in 11.43 × 9.90 Å at 125°, and is 21.6 Å high. The slab was cut from the bulk crystal, with 4 atomic layers. The lowest 2 are held at the bulk's places. Its lattice constants are r²SCAN+rVV10's. The clean slab was relaxed in each semilocal method, also from one random shake, which found nothing lower by over 0.02 eV.", "method": {"r²SCAN+rVV10": "Plane-wave PAW in the DFT code, with a cutoff of 510 eV (the middle of a smooth one), 3 × 3 k-points centred on Γ, Gaussian smearing of 0.15 eV extrapolated to zero, and a dipole correction. Sites and saddles were run without spin, unless a test of each found a lower magnetic state. Each site and saddle is converged to 0.03 eV/Å on DFT's own forces, and each saddle's DFT curvature along its path is negative or nearly zero, unless a doubt says otherwise. Forces had an SCF tolerance of 1e-6 eV an atom, which is looser than the default. Each energy had the default, and the program's search for lower electronic states.", "rev-vdW-DF2": "Converged in the same way in the same cell, with a cutoff of 420 eV. Its points began at r²SCAN+rVV10's, and it had no search of its own for other sites or paths.", "RPBE": "Converged in the same way in the same cell, with a cutoff of 420 eV. Its points began at r²SCAN+rVV10's, and it had no search of its own for other sites or paths.", "search": "The learned potential PET-OMat-S v1.0.0 and then PET-OMAD-S v1.0.0, corrected to this case's 22 r²SCAN+rVV10 points, proposed the structures. From 5 unlike places it found 2 sites and traced 4 paths between sites. Exchange with the surface's atoms isn't covered. Every energy here is DFT's, but which sites a saddle joins, and the stability of each point in other directions, rest on that corrected potential.", "left_out": "The energies have no zero-point or thermal part, and no spin–orbit coupling. The cell is neutral, and the surface has no defects but those named."}, "known_errors": ["Against 87 measured barriers on flat faces, mostly of metals, r²SCAN+rVV10's median error is 26% (0.08 eV), more often too high than too low, which misses our mark of 20%. Between cases that share an adatom or a substrate and differ by over 0.1 eV, it has the right order in 169 of 186 pairs, with a mean error of 47% of the mean difference. The measurements have errors too, and those of different laboratories sometimes differ severalfold. Only 9 of them aren't on metals (Ge(001), Si(001), TiO2(110), graphene), and there the median error is 31% (0.09 eV), or 26% in PBEsol.", "Against 26 measured adsorption energies of metal atoms, nearly all on metals, r²SCAN+rVV10's median error is 26% (0.53 eV; always guessing the measured median gives 15%), and it binds too strongly in 21. That misses our mark of 10%.", "A harder search from other starts, begun on another potential, was made for 19 random cases of this sort (4 slower ones, on the less symmetric faces above all, had not ended, and may do worse). It changed 1 of 18 barriers by over 0.03 eV (+0.12 eV), and 3 more had a value in only one of the searches. Rearranged structures are only met by chance, and it met one over 0.1 eV below the usual search's lowest in 4 of those cases. In one its lowest site was 0.1 eV (3%) lower.", "Thicker or wider slabs of this sort weren't tried with an adatom."], "meanings": "An adsorption energy is from the clean slab and the free atom, and is negative where the atom binds. A barrier for hopping is the highest saddle on the lowest route that was found from the adatom's lowest site to a copy of it, less that site's energy. A structure counts as rearranged, and not as a site, if an atom of the slab has left its place, or if the adatom lies over 2 Å below where it would touch the slab from above (by covalent radii).", "energies_eV": {"barrier for hopping, in the easiest direction": {"r²SCAN+rVV10": 1.88, "rev-vdW-DF2": 1.719, "RPBE": 1.676}, "adsorption energy": {"r²SCAN+rVV10": -6.751, "rev-vdW-DF2": -6.722, "RPBE": -6.169}}, "agreement_between_methods": ["The barrier for hopping spans 0.204 eV among these 3 methods, or 12% of their mean size.", "The adsorption energy spans 0.582 eV among these 3 methods, or 9% of their mean size.", "They agree on the sign of each energy that more than one of them gives."], "rates_per_second": {"about": "At 25, 100, 250 and 400 °C, for crossing one copy of that saddle from the site that its barrier counts from, by transition-state theory with no tunnelling or recrossing. The prefactors haven't been checked against measurements, and an error of 0.1 eV in a barrier changes a rate 49-fold at 25 °C and 5.6-fold at 400 °C.", "hopping, in the easiest direction": {"prefactor": "6.2e12, 7.8e12, 1.1e13, 1.4e13 (assumed to be kT/h, so these rates may be tenfold off or more)", "r²SCAN+rVV10": "1.0e-19, 3.2e-13, 8.4e-6, 1.2e-1", "rev-vdW-DF2": "5.4e-17, 4.7e-11, 3.0e-4, 1.9e0", "RPBE": "2.9e-16, 1.8e-10, 7.8e-4, 4.0e0", "fastest_over_slowest": "2.8e3, 5.7e2, 92, 34"}}, "routes_in_r²SCAN+rVV10": {"barrier for hopping, in the easiest direction": "Routes of this height span the whole plane. On the corrected potential one of them has 1 move, of 2.9 Å, and advances by (2.9, 0.0) Å."}, "sites_and_saddles_in_r²SCAN+rVV10": {"lowest site": {"nearest_neighbours_A": "2 Ni at 1.81, 2 Al at 2.03", "height_over_the_clean_slab's_outermost_atom_A": 0.32, "most_displaced_atom_of_the_slab": "Ni, by 0.36 Å", "adatom's_Bader_charge_e": -1.98, "adatom's_Hirshfeld_moment_muB": 0.0, "change_in_the_work_function_eV": -0.04, "atoms_around_the_adatom_A": "C 0.00 0.00 0.00; Ni 1.76 0.00 -0.40; Ni -1.76 0.00 -0.40; Al 0.00 2.01 -0.28; Al 0.00 -2.01 -0.28; Al 0.00 0.00 -2.33; Ni 1.43 2.00 -2.42; Ni -1.44 2.00 -2.42; Ni -1.44 -2.01 -2.42; Ni 1.43 -2.01 -2.42; Al 2.95 -2.08 -0.31; Al 2.95 2.08 -0.31; Al -2.95 2.08 -0.31; Al -2.95 -2.08 -0.31; Al 2.90 0.00 -2.45; Al -2.90 0.00 -2.46"}, "saddle of the hop": {"energy_over_the_lowest_site_eV": 1.88, "nearest_neighbours_A": "1 Ni at 1.72, 1 Al at 1.91", "height_over_the_clean_slab's_outermost_atom_A": 0.86, "most_displaced_atom_of_the_slab": "Al, by 0.40 Å", "adatom's_Bader_charge_e": -1.55, "adatom's_Hirshfeld_moment_muB": 0.0, "change_in_the_work_function_eV": 0.01, "adatom's_rough_share_of_the_motion_along_the_path": 0.46, "atoms_around_the_adatom_A": "C 0.00 0.00 0.00; Ni 0.51 -1.25 -1.06; Al -1.05 1.41 -0.75; Al 1.78 1.00 -0.75; Ni -2.08 -0.89 -0.93; Ni 0.46 1.01 -2.92; Al -0.93 -1.01 -2.99; Al -0.96 -3.15 -0.88; Ni 0.59 3.18 -1.07; Ni 3.33 -1.00 -1.08; Al 1.92 -1.00 -2.99; Al 1.93 -3.09 -0.87; Ni -2.32 1.05 -2.96; Al -3.79 1.03 -0.88; Ni -2.46 3.14 -1.11"}, "other site 1": {"energy_over_the_lowest_site_eV": 0.7, "nearest_neighbours_A": "2 Al at 1.86, 2 Ni at 1.92, 1 Ni at 2.22", "height_over_the_clean_slab's_outermost_atom_A": 0.21, "most_displaced_atom_of_the_slab": "Al, by 0.44 Å", "adatom's_Hirshfeld_moment_muB": 0.0, "change_in_the_work_function_eV": -0.1, "atoms_around_the_adatom_A": "C 0.00 0.00 0.00; Al -1.86 0.00 -0.12; Al 1.86 0.00 -0.12; Ni 0.00 -1.88 -0.38; Ni 0.00 1.88 -0.38; Ni 0.00 0.00 -2.22; Al -1.46 -1.99 -2.29; Al -1.46 1.99 -2.29; Al 1.46 -1.99 -2.29; Al 1.46 1.99 -2.29; Ni 3.02 -2.07 -0.43; Ni -3.03 -2.07 -0.43; Ni -3.03 2.07 -0.43; Ni 3.03 2.07 -0.43; Ni -2.94 0.00 -2.34; Ni 2.94 0.00 -2.34"}}, "clean_surface": {"work_function_eV": {"r²SCAN+rVV10": 4.87, "rev-vdW-DF2": 4.87, "RPBE": 4.61}, "top_layer's_d_band_centre_from_the_Fermi_level_eV": {"r²SCAN+rVV10": {"Ni": -1.64}}}, "free_atom": {"moment_muB": {"r²SCAN+rVV10": 2.0, "rev-vdW-DF2": 2.0, "RPBE": 2.0}}, "run_times": ["r²SCAN+rVV10 relaxation of a clean slab (64 atoms): 407 s on 16 vCPUs (AMD EPYC).", "search for sites and paths on the learned potential PET-OMat-S v1.0.0 (65 atoms): 112 s on 8 vCPUs (AMD EPYC).", "r²SCAN+rVV10 single points that steer the search in the DFT code, 3 runs (65 atoms): 9 to 14 s each on one H100.", "search for sites and paths on the learned potential PET-OMAD-S v1.0.0, corrected to the DFT points so far, 5 runs (65 atoms): 110 to 426 s each on 8 vCPUs (AMD EPYC, Intel Xeon).", "r²SCAN+rVV10 points that settle a minimum, and its search for lower states, in the DFT code, 2 runs (65 atoms): 32 to 43 s each on one H100.", "r²SCAN+rVV10 points that settle a saddle, and its search for lower states, in the DFT code, 3 runs (65 atoms): 46 to 56 s each on one H100.", "r²SCAN+rVV10 single point of a clean slab, with the search for lower states, in the DFT code (64 atoms): 502 s on 16 vCPUs (AMD EPYC).", "r²SCAN+rVV10 states of a free atom in the DFT code (1 atoms): 70 s on 8 vCPUs (Intel Xeon).", "rev-vdW-DF2 relaxation of a clean slab, 2 runs (64 atoms): 36 to 160 s each on 16 vCPUs (AMD EPYC).", "rev-vdW-DF2 single point of a clean slab, with the search for lower states, in the DFT code (64 atoms): 246 s on 16 vCPUs (Intel Xeon).", "rev-vdW-DF2 states of a free atom in the DFT code (1 atoms): 68 s on 8 vCPUs (AMD EPYC).", "rev-vdW-DF2 points that settle a minimum, and its search for lower states, in the DFT code (65 atoms): 24 s on one H100.", "rev-vdW-DF2 points that settle a saddle, and its search for lower states, in the DFT code (65 atoms): 27 s on one H100.", "RPBE relaxation of a clean slab, 2 runs (64 atoms): 27 to 177 s each on 16 vCPUs (AMD EPYC).", "RPBE single point of a clean slab, with the search for lower states, in the DFT code (64 atoms): 148 s on 16 vCPUs (AMD EPYC).", "RPBE states of a free atom in the DFT code (1 atoms): 84 s on 8 vCPUs (AMD EPYC 9755).", "RPBE points that settle a minimum, and its search for lower states, in the DFT code (65 atoms): 27 s on one H100.", "RPBE points that settle a saddle, and its search for lower states, in the DFT code (65 atoms): 30 s on one H100."]}